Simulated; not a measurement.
{"formula": "Sr2SnVO6", "space_group": "P2_1/c", "property": "effective masses", "method": {"name": "r²SCAN+U without spin–orbit coupling or phonons, as the bare bands' conductivity masses, averaged over each edge's carriers at 300 K", "program": "The DFT code and BoltzTraP2 26.3.1"}, "notes": ["A carrier's mass is the harmonic mean over directions.", "The distance to the next band is the least at one k-point, among the states within 0.1 eV of the edge.", "A density-of-states mass is that of one band with both spins which would hold as many carriers.", "The moments are held in their order, which a real crystal may have lost at 300 K. Another order, even of nearly the same energy, can halve or double a heavy mass.", "These masses can depend strongly on the U, and with the same U two codes differed by a quarter in one of our tests. Real carriers in such a crystal may hop as small polarons, which are left out.", "Coordinates of k are in the reciprocal axes of the conventional cell.", "The remaining notes are on the crystal's structure and ground state.", "r²SCAN+U can choose the wrong magnetic order, or give one to a crystal that really has none.", "A U can give moments to a compound with one d electron that really has none, as it does the metal SrVO₃, and VO₂, whose ions really pair."], "caution": "Some of these results are doubtful; see the notes after them.", "structure": {"cell": {"a": 5.597, "b": 5.574, "c": 9.701, "beta": 124.97}, "sites": [["Sr", "4e", 0.2533, 0.0103, 0.7509], ["Sn", "2a", 0, 0, 0], ["V", "2d", 0.5, 0, 0.5], ["O", "4e", 0.2036, 0.0047, 0.2539], ["O", "4e", 0.2735, 0.723, 0.0237], ["O", "4e", 0.2977, 0.2382, 0.0285]], "relaxed_in": "r²SCAN+U (U = 1 eV on V)", "starting_structure": "a calculated one from the Alexandria database"}, "values": {"electron_mass_mₑ": 3.6, "electron_masses_by_direction_mₑ": {"along b": 2.4, "along a": 2.9, "normal to the ab plane": 15}, "electron_density_of_states_mass_mₑ": 2.6, "effective_density_of_conduction_states_at_300_K_per_cm3": 1.1e+20, "conduction_bottom_at": "Γ", "distance_to_the_next_conduction_band_of_its_spin_eV": 0.0, "distance_to_the_conduction_bottom_of_the_other_spin_eV": 0.77, "hole_mass_mₑ": 9.5, "hole_masses_by_direction_mₑ": {"at 14° from the normal to the bc plane": 7.9, "along b": 8.0, "at 14° from c": 15}, "hole_density_of_states_mass_mₑ": 6.7, "effective_density_of_valence_states_at_300_K_per_cm3": 4.3e+20, "valence_top_at": "near k = (0.1, 0, −0.48)", "distance_to_the_next_valence_band_of_its_spin_eV": 0.0, "distance_to_the_valence_top_of_the_other_spin_eV": 1.32}, "ground_state": {"method": "r²SCAN+U", "program": "dft", "energy_above_hull_meV_per_atom": 49, "magnetic_order": "ferromagnetic"}, "notes_on_the_results": {"notes": ["The gap of these bands, 1.11 eV, is well under HSE06's, 2.77, but HSE06 can overstate the gaps of such compounds, so either may be the nearer."], "on_the_method": {"known_error": "We have no test on magnets or on bands as narrow as its electrons' and holes', whose masses depend strongly on the functional and the U, and whose real carriers often hop as small polarons."}}, "run_times": {"this_property": ["r²SCAN+U single point with band energies, 6 runs (20 atoms, 192 k-points, spin-polarised): from 27 s (bands at 1 k-point) to 55 s (bands at 287 k-points) on 16 vCPUs (AMD EPYC), summing to 4.0 min.", "BoltzTraP2, band interpolation and Boltzmann transport (20 atoms, 6 bands, 544 irreducible k-points): 6 s on 4 vCPUs (AMD EPYC).", "Together these used 65 vCPU-minutes."]}}